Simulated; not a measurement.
{"formula": "TmAu2", "space_group": "I4/mmm", "property": "relaxed structure and ground state", "method": {"name": "SCAN", "program": "VASP 6.6.1", "in_general": "The crystal is relaxed with density functional theory in VASP, a plane-wave PAW code, using SCAN, a meta-GGA functional, with spin. DFT starts from a learned potential's guess (PET-MAD or PET-OMat) where that lies near the starting structure, and from the starting structure too where the guess goes far. A few collinear magnetic orders are tried wherever a moment survives, and the relaxation keeps the starting symmetry unless such an order lowers it. All this is at 0 K, for perfectly ordered crystals, without zero-point energy, spin–orbit coupling, a Hubbard U or long-range dispersion forces. VASP gives the energies, forces and stresses, and our own optimiser moves the atoms and the cell, with the stress corrected for the finite cutoff.", "caveats": ["Holding 4f in the core can leave false steps in formation energy against La and Lu, which keep it in the valence. We haven't measured them in SCAN. A frozen 4f shell overstates the lanthanides' contraction. In our r²SCAN tests against measured cells, insulators' volumes were typically 2% too large with Pr or Nd and 1 to 2% too small with Dy to Tm, against 0.5% too large with Y, La or Lu.", "Our PAW files hold the 4f electrons of Tm in the core, as those of a trivalent ion, so its 4f moments and levels are left out unless a method treats that shell by name."]}, "notes": ["Tm is calculated as trivalent, with its 4f electrons held in the core, so their moment and levels are left out.", "Holding 4f in the core can leave false steps in formation energy against La and Lu, which keep it in the valence. We haven't measured them in SCAN. A frozen 4f shell overstates the lanthanides' contraction. In our r²SCAN tests against measured cells, insulators' volumes were typically 2% too large with Pr or Nd and 1 to 2% too small with Dy to Tm, against 0.5% too large with Y, La or Lu."], "values": {"volume_Å3_per_atom": 19.54, "density_g_per_cm3": 15.94, "formation_energy_eV_per_atom": -1.086, "band_gap_eV": 0.0, "magnetic_order_without_4f_moments": "none"}, "structure": {"cell": {"a": 3.644, "c": 8.828}, "sites": [["Tm", "2a", 0, 0, 0], ["Au", "4e", 0, 0, 0.3355]], "relaxed_in": "SCAN", "starting_structure": "a measured one from the Crystallography Open Database", "before_relaxation": {"space_group": "I4/mmm", "cell": {"a": 3.644, "c": 8.896}, "sites": [["Tm", "2a", 0, 0, 0], ["Au", "4e", 0, 0, 0.333]]}}, "measured": ["Measured at an unlisted temperature: a = 3.644 Å and c = 8.896 Å (Atoji, The Journal of Chemical Physics, 1970; COD 1510472). The relaxed volume is 0.8% smaller. In the measured cell, the relaxed fractional coordinates put every atom within 0.03 Å of its measured place."], "notes_on_the_results": {"notes": ["Relaxed TmAu₂: space group I4/mmm, 3 atoms in the primitive cell, 19.54 Å³ per atom, 15.94 g/cm³", "Neighbours: Tm has 10 Au at 2.96 Å and 4 Tm at 3.64 Å. Au has 5 Au (1 at 2.90 and 4 at 2.99 Å) and 5 Tm at 2.96 Å.", "Formation energy: −1.086 eV per atom, from hcp Tm (space group P6_3/mmc, with weak ferromagnetic 5d moments in SCAN) and fcc Au (space group Fm-3m).", "Magnetism: no moments. No lower state came from starting with parallel spins. Tm's 4f moment is left out, since its 4f electrons are held in the core.", "Band gap (SCAN): none, so it is a metal. The density of states at the Fermi level, averaged over about 0.1 eV, is 0.30 per eV per atom."]}, "run_times": {"this_calculation": ["VASP, SCAN single point, 3 runs (3 atoms, light settings): from 22 s (400 k-points) to 75 s (400 k-points, spin-polarised) on 4 vCPUs, summing to 2.3 min.", "The learned potential PET-OMat, finite-difference Hessian to precondition DFT's relaxation, 2 runs (3 atoms): 7 s each on 4 vCPUs.", "VASP, SCAN relaxation (3 atoms, 400 k-points, 3 steps): 2.7 min on 4 vCPUs (AMD EPYC).", "VASP, SCAN relaxation (3 atoms, 1,944 k-points, 3 steps): 1.9 min on 16 vCPUs (Intel Xeon).", "VASP, SCAN single point with band energies (3 atoms, 864 k-points, bands at 184 k-points): 2.9 min on 4 vCPUs (AMD EPYC).", "Together these used 64 vCPU-minutes."]}}